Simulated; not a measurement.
{"formula": "Tb(OH)2Br", "space_group": "P2_1/m", "property": "effective masses", "method": {"name": "r²SCAN+rVV10 without spin–orbit coupling or phonons, as the bare bands' conductivity masses, averaged over each edge's carriers at 300 K", "program": "Our DFT code and BoltzTraP2 26.3.1", "known_error": "We have no test with 4f electrons in the core, and in our tests against HSE06 with spin–orbit coupling, r²SCAN's mean masses were 8% off for the electrons of 12 semiconductors and 13% off for the holes of nine, which were mostly too light."}, "notes": ["A carrier's mass is the harmonic mean over directions.", "The distance to the next band is the least at one k-point, among the states within 0.1 eV of the edge.", "Real 4f levels, which are left out, can lie within the gap, and then take the place of a band edge.", "The remaining notes are on the crystal's structure and ground state.", "Tb is calculated as trivalent, with its 4f electrons held in the core, so their moment and levels are left out. Its PAW file is pslibrary's, regenerated with an added f projector that was set by agreement with VASP.", "Tb's filled 4f level can really lie above the anions' bands, and narrow the gap greatly.", "The gap in r²SCAN+rVV10 is usually too narrow, unless a real 4f level lies inside it."], "caution": "The crystal's structure or ground state is in some doubt; see the notes after the results.", "values": {"electron_mass_mₑ": 0.98, "electron_masses_by_direction_mₑ": {"at 6° from [101]": 0.63, "along b": 1.0, "at 13° from [10−1]": 2.1}, "electron_density_of_states_mass_mₑ": 1.0, "effective_density_of_conduction_states_at_300_K_per_cm3": 2.7e+19, "conduction_bottom_at": "Γ", "distance_to_the_next_conduction_band_eV": 0.75, "hole_mass_mₑ": 1.4, "hole_masses_by_direction_mₑ": {"at 3° from a": 0.62, "along b": 2.8, "at 3° from the normal to the ab plane": 9.4}, "hole_density_of_states_mass_mₑ": 2.3, "effective_density_of_valence_states_at_300_K_per_cm3": 8.6e+19, "valence_top_at": "Γ", "distance_to_the_next_valence_band_eV": 0.1}, "structure": {"cell": {"a": 6.164, "b": 3.716, "c": 6.895, "beta": 108.81}, "sites": [["Tb", "2e", 0.207, 0.25, 0.3877], ["O", "2e", 0.0554, 0.25, 0.6561], ["O", "2e", 0.6044, 0.25, 0.4195], ["H", "2e", 0.1617, 0.25, 0.7947], ["H", "2e", 0.6186, 0.25, 0.2837], ["Br", "2e", 0.7289, 0.25, 0.9338]], "relaxed_in": "r²SCAN+rVV10", "starting_structure": "a calculated one, made by putting other elements into a structure from the Materials Project or the Crystallography Open Database and relaxing it with the learned potential PET-OMat"}, "ground_state": {"method": "r²SCAN+rVV10", "program": "our DFT code", "energy_above_hull_meV_per_atom": 0, "magnetic_order_without_4f_moments": "none"}, "notes_on_the_results": {"notes": ["The remaining notes are on the crystal's structure and ground state.", "The crystal's strongest bonds, judged by their lengths, formed layers before its relaxation, and now form a three-dimensional network."]}, "run_times": {"this_property": ["Our DFT code, r²SCAN+rVV10 single point with band energies, 5 runs (12 atoms, 60 k-points): from 6 s (bands at 255 k-points) to 9 s (bands at 320 k-points) on 16 vCPUs (Intel Xeon), summing to 38 s.", "BoltzTraP2, band interpolation and Boltzmann transport (12 atoms, 3 bands, 614 irreducible k-points): 8 s on 4 vCPUs (AMD EPYC).", "Together these used 11 vCPU-minutes."]}}